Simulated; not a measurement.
{"material": "A free film of hexagonal (P-3m1) La2O3 with (01-11) faces, 6 layers of cations thick, in a 2×1 cell, at its crystal's own lattice, with 8 × (H2O taken up) on each face of the cell", "series": ["A free film of hexagonal (P-3m1) La2O3 with (01-11) faces, 6 layers of cations thick, in a 2×1 cell, at its crystal's own lattice, with n × (H2O taken up) on each face of the cell. What changes is the number n.", "A free film of hexagonal (P-3m1) La2O3 with (01-11) faces, 6 layers of cations thick, in a 2×1 cell, at its crystal's own lattice, with both faces ended alike. What changes is the ending."], "method": "Plane-wave PAW DFT in VASP 6.6.1, with static nuclei and a 600 eV cutoff, on a neutral periodic film of La24O52H32 with 14 Å of vacuum and a dipole correction. It was cut from the crystal's r²SCAN+rVV10 structure (indexed on a cell of 3.927, 3.927 and 6.079 Å at 90.0°, 90.0° and 120.0°), with a face of 7.855 × 7.237 Å at 74.3°. Energies are on a 1×2 k-mesh that is shifted off Γ. Levels are on a 2×2 one with Γ, which can miss a band's edge, and so are HSE06's energies, as differences from r²SCAN+rVV10's. One-shot HSE06 is HSE06's energy and levels on r²SCAN+rVV10's orbitals, without self-consistency. There is no vibrational energy, substrate or electrode. The learned potential PET-MAD, with an electrostatic term of ours, relaxed 1131 arrangements of a face on 1 cut of the crystal, with the inside held, and then 48 whole films. With its steps, r²SCAN+rVV10 relaxed 8 structures, and this is the lowest that keeps the phase. The others ended +0.09, +0.29, +0.34, +0.41, +0.44, +0.48 and +0.61 eV from it. No larger cell was searched, and no other phase unless the film fell into it. Its cations were cut only as they can be in the face's smallest cell. Every atom was free, with no symmetry. The other functionals' values are single points on that structure and on its crystal's. By our own marks, a film keeps its phase if at most a twentieth of its middle layers' bonds break, as few are new, and as vectors they lie within 0.35 Å of the crystal's on average. A bond that moves by over 1.2 Å counts as broken.", "known_errors": ["r²SCAN+rVV10's adsorption energies of water, with no vibrations, against 10 heats measured on oxides' powders: 39% off on average (our mark is 25%), and 10 are too large in size; the changes between them are 59% off (mark 50%), and 26 of 33 go the right way. This missed our marks.", "r²SCAN+rVV10's adsorption energies of water and ammonia, with no vibrations, against 6 from thermal desorption off single faces of TiO2 and MgO: 24% off on average (our mark is 25%), and 5 are too large in size; the changes between them are 40% off (mark 50%), and 6 of 6 go the right way. This met our marks.", "r²SCAN+rVV10's surface energies with water, against 7 measured on powders: 62% off on average (our mark is 25%), and 0 are too large in size; the changes between them are 92% off (mark 50%), and 13 of 17 go the right way. This missed our marks.", "The crystals' ionisation energies in HSE06, one-shot or self-consistent, against 9 from photoemission on oxides and GaN: 7% off on average (our mark is 10%), and 3 are too large in size; the changes between them are 71% off (mark 50%), and 24 of 27 go the right way. This missed our marks.", "A search with twice the effort, from another seed, found a lower form, by over 0.02 J/m², in 3 of 34 films with an ending or moved ions that keep their phase. The largest gain was 0.09 J/m², or 8% of their mean surface energy.", "The records give the forms so found, but a film with no such start may have missed as much.", "With hydrogen on the faces, the levels depend on which of several nearly tied arrangements is lowest. In 33 of our first 94 watered films with several forms, those within 0.1 eV of each other differed by over 0.5 eV in the vacuum's step, and by up to 1.9 eV, or 30% of an ionisation energy.", "In PBEsol, Quantum ESPRESSO's energies for each area differ from VASP's by 1.1% on average, in 82 of our bare films.", "On average over the 28 of our bare La2O3 films that had both, one-shot HSE06 differs from self-consistent HSE06 by 0.1% in the energy for each area, +0.13 eV (+2.4%) in the ionisation energy and +0.15 eV (+3.5%) in the gap."], "doubts": ["Some of these results are doubtful; see the notes after them."], "thickness_at_the_crystal's_density_nm": 1.78, "r²SCAN+rVV10_phase": "Of the 96 bonds that its middle has as cut, it has broken 2, and it has made 0 new. As vectors they lie 0.13 Å from the crystal's. The coordination there is 6.0. So it keeps its phase.", "energies": {"about": "The film's energy over that of its crystal and the gases, for the area of its two faces, so it's their mean. The cell takes up 16 H2O, as free molecules at 0 K.", "surface_energy_J_per_m2": {"r²SCAN+rVV10": -1.577, "r²SCAN": -1.45, "PBEsol": -1.381, "LDA": -2.061, "one-shot HSE06": -1.155}, "the_compound's_usual_phase": "hexagonal (P-3m1)", "the_film's_energy_over_that_phase's_crystal_and_the_gases_meV_per_cation": {"r²SCAN+rVV10": -448.7, "r²SCAN": -412.7, "PBEsol": -393.1, "LDA": -586.6, "one-shot HSE06": -328.7}, "coverage": "14.62 × (H2O taken up) per nm²", "energy_of_the_change_from_the_bare_film_eV": {"for": "each (H2O taken up)", "r²SCAN+rVV10": -1.071, "r²SCAN": -0.94, "PBEsol": -0.897, "LDA": -1.245, "one-shot HSE06": -0.781, "methods_agree_on_the_sign": "yes"}}, "r²SCAN+rVV10_stress": {"about": "The film's stress beyond its crystal's, as the mean of its two faces. It's positive where a face would shrink, and x is along the cell's first axis.", "surface_stress_N_per_m": {"xx": -1.53, "yy": -2.42, "xy": -0.44}}, "levels_eV": {"the_top's_vacuum_over_the_bottom's": {"r²SCAN+rVV10": 0.0, "r²SCAN": 0.0, "PBEsol": 0.0, "LDA": 0.0}, "about_the_edges": "Against the vacuum beside each face. The film's own edges are its last filled and first empty levels, wherever in the film they lie. The crystal's edges are those of the bulk, placed by the mean potential at the middle layers' cations, so they leave out surface states and confinement.", "the_film's_own_edges": {"r²SCAN+rVV10": {"top": {"ionisation_energy": 5.66, "electron_affinity": 1.36}, "bottom": {"ionisation_energy": 5.67, "electron_affinity": 1.37}, "gap": 4.3}, "one-shot HSE06": {"top": {"ionisation_energy": 6.39, "electron_affinity": 1.07}, "bottom": {"ionisation_energy": 6.4, "electron_affinity": 1.07}, "gap": 5.33}}, "the_crystal's_edges": {"r²SCAN+rVV10": {"top": {"ionisation_energy": 5.7, "electron_affinity": 1.45}, "bottom": {"ionisation_energy": 5.71, "electron_affinity": 1.45}, "gap": 4.25}, "one-shot HSE06": {"top": {"ionisation_energy": 6.42, "electron_affinity": 0.92}, "bottom": {"ionisation_energy": 6.42, "electron_affinity": 0.92}, "gap": 5.5}}, "change_in_the_crystal's_ionisation_energy_from_the_bare_film_as_the_faces'_mean": {"r²SCAN+rVV10": 0.44, "one-shot HSE06": 0.45, "methods_agree_on_the_sign": "yes"}}, "r²SCAN+rVV10_structure": {"about": "Coordinations are Hoppe's effective ones, with their weighted bond lengths. An anion's charge is Bader's, with its hydrogens'. A face's anions are those down to 1.2 Å under its outer layer of cations.", "space_group_within_0.05_A": "P-1", "its_cut_leaves_two_like_faces": true, "the_crystal": {"coordination": 6.0, "bond_A": 2.45, "bader_charge_e": 2.08, "anions": ["4 O on 4 cations at 2.38 Å, -1.36 e", "2 O on 6 cations at 2.71 Å, -1.43 e"]}, "layers_of_cations_from_the_top": {"coordination": [7.7, 5.9, 6.0, 6.0, 5.9, 7.7], "bond_A": [2.52, 2.442, 2.451, 2.451, 2.442, 2.52], "bader_charge_e": [2.18, 2.1, 2.09, 2.09, 2.1, 2.18]}, "spacings_between_them_A": [3.23, 3.023, 2.977, 3.023, 3.23], "their_changes_from_the_crystal's_percent": [8.8, 1.8, 0.3, 1.8, 8.8], "each_face's_anions_and_any_foreign_ones_inside": {"top": ["1 O on 4 cations at 2.50 Å, -1.34 e", "3 OH on 2 cations at 2.54 Å, -0.74 e", "3 OH on 3 cations at 2.50 Å, -0.73 e", "1 OH on 4 cations at 2.73 Å, -0.78 e", "1 OH on 5 cations at 2.71 Å, -0.77 e", "2 OH2 on 0 cations, -0.03 e", "1 OH2 on 1 cation at 2.67 Å, -0.01 e"], "bottom": ["1 O on 4 cations at 2.50 Å, -1.34 e", "3 OH on 2 cations at 2.54 Å, -0.74 e", "3 OH on 3 cations at 2.50 Å, -0.73 e", "1 OH on 4 cations at 2.73 Å, -0.78 e", "1 OH on 5 cations at 2.71 Å, -0.77 e", "2 OH2 on 0 cations, -0.03 e", "1 OH2 on 1 cation at 2.67 Å, -0.00 e"], "inside": ["2 OH on 3 cations at 2.47 Å, -0.76 e", "2 OH on 5 cations at 2.73 Å, -0.79 e"]}, "cell_A": [[7.855, 0.0, 0.0], [1.964, 6.965, 0.0], [0.0, 0.0, 37.7]], "fractional_positions": {"H": "0.3664 0.1813 0.8144; 0.6921 0.0542 0.8076; 0.8955 0.2024 0.7995; 0.8783 0.4258 0.7988; 0.8216 0.8733 0.7915; 0.4711 0.0712 0.7802; 0.5764 0.8026 0.7654; 0.9891 0.6614 0.7633; 0.3429 0.5542 0.7611; 0.9764 0.0002 0.7595; 0.5975 0.2531 0.7579; 0.2785 0.2624 0.7554; 0.5611 0.6230 0.7209; 0.1278 0.6179 0.7132; 0.9658 0.1786 0.6653; 0.8792 0.3586 0.6355; 0.8573 0.6959 0.3645; 0.7702 0.8759 0.3347; 0.6089 0.4364 0.2868; 0.1753 0.4314 0.2792; 0.4579 0.7921 0.2446; 0.1392 0.8013 0.2421; 0.7602 0.0543 0.2406; 0.3937 0.5000 0.2389; 0.7477 0.3930 0.2367; 0.1597 0.2519 0.2347; 0.2656 0.9836 0.2198; 0.9152 0.1810 0.2085; 0.8583 0.6288 0.2011; 0.8411 0.8522 0.2005; 0.0448 0.0001 0.1924; 0.3704 0.8740 0.1856", "O": "0.8177 0.9874 0.8060; 0.4545 0.1883 0.7971; 0.9452 0.3024 0.7899; 0.8661 0.6699 0.7586; 0.5221 0.9198 0.7528; 0.3280 0.6173 0.7384; 0.9979 0.0122 0.7345; 0.6451 0.2566 0.7344; 0.2369 0.2581 0.7313; 0.6203 0.6333 0.6985; 0.0590 0.6159 0.6916; 0.4827 0.0575 0.6743; 0.0902 0.1750 0.6715; 0.7503 0.2690 0.6656; 0.3054 0.7891 0.6468; 0.7995 0.8201 0.6432; 0.3898 0.3764 0.6185; 0.9184 0.3986 0.6125; 0.0141 0.9651 0.5946; 0.5116 0.9445 0.5936; 0.6071 0.5704 0.5657; 0.1041 0.5824 0.5633; 0.7117 0.1430 0.5403; 0.2171 0.1483 0.5401; 0.8195 0.7200 0.5148; 0.3202 0.7192 0.5146; 0.4164 0.3351 0.4854; 0.9170 0.3340 0.4853; 0.5195 0.9061 0.4599; 0.0249 0.9110 0.4597; 0.6324 0.4720 0.4367; 0.1295 0.4836 0.4343; 0.2250 0.1097 0.4064; 0.7224 0.0893 0.4054; 0.8186 0.6557 0.3874; 0.3465 0.6779 0.3815; 0.9371 0.2343 0.3568; 0.4314 0.2649 0.3532; 0.9859 0.7864 0.3343; 0.6460 0.8788 0.3285; 0.2538 0.9969 0.3258; 0.6776 0.4384 0.3084; 0.1163 0.4214 0.3016; 0.4995 0.7965 0.2687; 0.7387 0.0421 0.2655; 0.0916 0.7977 0.2655; 0.4087 0.4370 0.2616; 0.2144 0.1348 0.2472; 0.8707 0.3845 0.2414; 0.7914 0.7522 0.2101; 0.2823 0.8666 0.2029; 0.9191 0.0668 0.1940", "La": "0.9088 0.3693 0.7204; 0.2915 0.9209 0.7076; 0.7588 0.9112 0.7055; 0.4267 0.3692 0.6878; 0.5922 0.6557 0.6271; 0.0875 0.6580 0.6249; 0.2355 0.1086 0.6144; 0.7109 0.1130 0.6123; 0.3948 0.4134 0.5465; 0.8978 0.4128 0.5457; 0.0296 0.8847 0.5333; 0.5293 0.8785 0.5325; 0.2074 0.1757 0.4675; 0.7069 0.1696 0.4667; 0.8388 0.6414 0.4543; 0.3417 0.6409 0.4536; 0.0256 0.9413 0.3877; 0.5011 0.9457 0.3856; 0.6491 0.3964 0.3751; 0.1446 0.3986 0.3730; 0.3099 0.6853 0.3121; 0.9777 0.1431 0.2945; 0.4451 0.1335 0.2924; 0.8278 0.6851 0.2795"}}, "notes_on_the_results": {"doubts": ["Some of its molecules are on no cation, and can turn at little cost, so its levels and the vacuum's step are those of just one of many nearly tied arrangements."]}, "run_times": ["a crystal's r²SCAN+rVV10 relaxation in VASP, with steps from PET-MAD (5 atoms): 461 s on 8 vCPUs (AMD EPYC).", "a search of the faces with the learned potential PET-MAD, 5 runs (30 to 108 atoms): 106 to 1,610 s each on 16 vCPUs (AMD EPYC, Intel Xeon).", "a film's r²SCAN+rVV10 relaxation in VASP, with steps from PET-MAD (30 atoms): 1,493 s on 16 vCPUs (AMD EPYC).", "a film's r²SCAN+rVV10 relaxation in VASP, with steps from PET-MAD, 20 runs (108 atoms): 1,093 to 3,643 s each on 32 vCPUs (AMD EPYC, Intel Xeon).", "relaxations with the learned potential PET-MAD (108 atoms): 77 s on 8 vCPUs (Intel Xeon).", "a film's single points in VASP, in r²SCAN+rVV10, r²SCAN, PBEsol and the LDA, with Bader's charges by critic2 (108 atoms): 7,219 s on 32 vCPUs (AMD EPYC).", "a film's one-shot HSE06 single point in VASP, after one in r²SCAN+rVV10 (108 atoms): 6,671 s on 32 vCPUs (Intel Xeon).", "a crystal's single points in VASP, in r²SCAN+rVV10, r²SCAN, PBEsol and the LDA, with Bader's charges by critic2, 3 runs (5 to 10 atoms): 144 to 205 s each on 8 vCPUs (AMD EPYC, Intel Xeon).", "a crystal's one-shot HSE06 single point in VASP, after one in r²SCAN+rVV10, 3 runs (5 to 10 atoms): 117 to 277 s each on 8 vCPUs (AMD EPYC).", "a film's single points in VASP, in r²SCAN+rVV10, r²SCAN, PBEsol and the LDA, with Bader's charges by critic2 (30 atoms): 619 s on 16 vCPUs (Intel Xeon).", "a film's one-shot HSE06 single point in VASP, after one in r²SCAN+rVV10 (30 atoms): 943 s on 16 vCPUs (AMD EPYC).", "a film's HSE06 single point in VASP, after one in r²SCAN+rVV10 (30 atoms): 4,496 s on 32 vCPUs (AMD EPYC).", "a crystal's HSE06 single point in VASP, after one in r²SCAN+rVV10 (5 atoms): 1,237 s on 16 vCPUs (AMD EPYC).", "a molecule's r²SCAN+rVV10 relaxation in VASP, and its single points in the other functionals (3 atoms): 457 s on 16 vCPUs (AMD EPYC)."]}